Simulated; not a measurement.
{"formula": "La3SbN2", "space_group": "Pmmn", "property": "phonon spectrum", "method": {"name": "harmonic phonons by finite displacements in r²SCAN", "program": "The DFT code for the forces and phonopy 4.13 for the interpolation, with our own scripts for the force constants and sums", "known_error": "In our tests of r²SCAN on insulators without moments, the highest optical frequency at Γ, without any longitudinal shift, was typically 1.3% from the measured one (91 crystals) and the entropy at 298 K 1.2% (62), with nine in ten within about 6 and 4%, but one soft polar mode was 30% too low."}, "notes": ["The force constants are from frozen waves at 8 distinct wavevectors, on a superlattice that is at least 8 Å across.", "On a superlattice under 10 Å across the displacements may be off by 5% or more, since it has few of the long waves on which they rest.", "The sums over the modes are given whether or not the crystal survives to each temperature, and leave out anharmonicity and thermal expansion.", "An instability between the calculated wavevectors could be missed, as could a weak one to a uniform strain.", "The Debye temperature is that of a Debye spectrum with the same mean frequency, and can lie far from the usual one, which rests on the sound waves.", "The dispersion's lines are in the reciprocal axes of the conventional cell, and run from Γ up to the wave that doubles the primitive cell. A point with * is interpolated, which is least sure for the lowest branches, and can make a real mode imaginary. On a superlattice under 10 Å across, a low mode with * can be off by half or more, as one was in our test of HfVGe. Without the LO–TO splitting, its longitudinal modes may be too low at ζ = 0, and any interpolated point is less sure.", "Wavevectors q are in the reciprocal axes of the conventional cell.", "The values leave out spin–orbit coupling."], "caution": "Some of these results are doubtful; see the notes after them.", "values": {"has_imaginary_modes": false, "highest_frequency_cm-1": 513, "optical_frequencies_at_gamma_cm-1": [48, 49, 51, 59, 59, 67, 80, 89, 90, 93, 93, 101, 102, 110, 121, 137, 138, 142, 163, 187, 190, 285, 286, 290, 291, 292, 296, 296, 336, 371, 411, 479, 510], "frequencies_at_zone_boundary_cm-1": {"q = (0, 1/2, 0)": [27, 27, 28, 28, 56, 56, 63, 63, 71, 71, 82, 82, 91, 91, 109, 109, 112, 112, 138, 138, 157, 157, 189, 189, 287, 287, 292, 292, 293, 293, 337, 337, 433, 433, 497, 497], "q = (1/2, 0, 1/2)": [43, 43, 57, 57, 59, 59, 81, 81, 82, 82, 93, 93, 102, 102, 113, 113, 122, 122, 130, 130, 196, 196, 200, 200, 292, 292, 312, 312, 320, 320, 424, 424, 480, 480, 485, 485], "q = (0, 0, 1/2)": [43, 50, 59, 60, 66, 71, 79, 80, 80, 90, 91, 95, 97, 97, 97, 103, 116, 122, 123, 142, 142, 162, 180, 199, 293, 295, 297, 302, 315, 326, 357, 416, 430, 464, 491, 506], "q = (0, 1/2, 1/2)": [45, 45, 59, 59, 69, 69, 80, 80, 87, 87, 94, 94, 96, 96, 100, 100, 122, 122, 127, 127, 149, 149, 194, 194, 294, 294, 299, 299, 321, 321, 376, 376, 464, 464, 492, 492], "q = (1/2, 1/2, 1/2)": [49, 49, 58, 58, 61, 61, 70, 70, 83, 83, 99, 99, 100, 100, 115, 115, 125, 125, 128, 128, 191, 191, 202, 202, 296, 296, 316, 316, 316, 316, 422, 422, 480, 480, 485, 485], "q = (1/2, 0, 0)": [61, 61, 68, 68, 83, 83, 83, 83, 96, 96, 112, 112, 119, 119, 121, 121, 132, 132, 136, 136, 170, 170, 176, 176, 267, 267, 267, 267, 298, 298, 414, 414, 439, 439, 462, 462], "q = (1/2, 1/2, 0)": [61, 61, 65, 65, 80, 80, 88, 88, 100, 100, 110, 110, 120, 120, 121, 121, 122, 122, 147, 147, 167, 167, 176, 176, 262, 262, 271, 271, 298, 298, 410, 410, 451, 451, 454, 454]}, "dispersion_cm-1": {"(ζ, 0, 0)": {"ζ = 0": [0, 0, 0, 48, 49, 51, 59, 59, 67, 80, 89, 90, 93, 93, 101, 102, 110, 121, 137, 138, 143, 163, 187, 190, 285, 286, 290, 291, 292, 296, 296, 336, 371, 411, 479, 510], "ζ = 1/4*": [40, 46, 50, 57, 66, 75, 80, 86, 87, 88, 90, 98, 104, 107, 108, 110, 118, 122, 137, 138, 158, 171, 178, 183, 265, 268, 269, 292, 326, 345, 372, 385, 386, 402, 460, 477], "ζ = 1/2": [61, 61, 68, 68, 83, 83, 83, 83, 96, 96, 112, 112, 119, 119, 121, 121, 132, 132, 136, 136, 170, 170, 176, 176, 267, 267, 267, 267, 298, 298, 414, 414, 439, 439, 462, 462]}, "(0, ζ, 0)": {"ζ = 0": [0, 0, 0, 48, 49, 51, 59, 59, 67, 80, 89, 90, 93, 93, 101, 102, 110, 121, 137, 138, 143, 163, 187, 190, 285, 286, 290, 291, 292, 296, 296, 336, 371, 411, 479, 510], "ζ = 1/4*": [12, 14, 30, 39, 41, 57, 62, 65, 66, 78, 86, 86, 90, 92, 102, 108, 110, 118, 137, 138, 149, 162, 188, 190, 286, 287, 290, 291, 295, 295, 323, 337, 392, 422, 483, 513], "ζ = 1/2": [27, 27, 28, 28, 56, 56, 63, 63, 71, 71, 82, 82, 91, 91, 109, 109, 112, 112, 138, 138, 157, 157, 189, 189, 287, 287, 292, 292, 293, 293, 337, 337, 433, 433, 497, 497]}, "(0, 0, ζ)": {"ζ = 0": [0, 0, 0, 48, 49, 51, 59, 59, 67, 80, 89, 90, 93, 93, 101, 102, 110, 121, 137, 138, 143, 163, 187, 190, 285, 286, 290, 291, 292, 296, 296, 336, 371, 411, 479, 510], "ζ = 1/4*": [24, 40, 45, 53, 57, 60, 63, 72, 73, 78, 92, 92, 94, 96, 98, 102, 126, 131, 132, 134, 135, 158, 176, 193, 289, 290, 293, 299, 307, 320, 322, 405, 421, 427, 466, 497], "ζ = 1/2": [43, 50, 59, 60, 66, 71, 79, 80, 80, 90, 91, 95, 97, 97, 97, 103, 116, 122, 123, 142, 142, 162, 180, 199, 293, 295, 297, 302, 315, 326, 357, 416, 430, 464, 491, 506]}}, "density_of_states": {"bin_width_cm-1": 40, "percent_of_modes": [2, 19, 25, 11, 9, 0, 2, 10, 5, 2, 5, 7, 2]}, "mean_frequency_cm-1": 192, "mean_frequency_by_element_cm-1": {"La": 114, "Sb": 90, "N": 361}, "debye_temperature_of_the_mean_frequency_K": 368, "widest_gap_cm-1": 57, "branch_groups": [{"branches": 24, "range_cm-1": [0, 202], "kinetic_energy_percent": {"La": 73, "Sb": 25}}, {"branches": 12, "range_cm-1": [259, 513], "kinetic_energy_percent": {"N": 97}}], "zero_point_energy_meV_per_atom": 35.7, "vibrational_free_energy_meV_per_atom": {"50 K": 35, "100 K": 30, "200 K": 9, "298 K": -22, "600 K": -159, "1000 K": -399}, "vibrational_entropy_J_per_K_mol_atoms": {"50 K": 5.2, "100 K": 13.5, "200 K": 26.0, "298 K": 34.6, "600 K": 51.1, "1000 K": 63.7}, "isochoric_heat_capacity_J_per_K_mol_atoms": {"50 K": 8.8, "100 K": 15.0, "200 K": 20.6, "298 K": 22.6, "600 K": 24.3, "1000 K": 24.7}, "isochoric_specific_heat_at_298_K_J_per_g_K": 0.24, "mean_on_site_force_constant_N_per_m": {"La": 134, "Sb": 64, "N": 114}, "rms_displacement_along_one_axis_at_298_K_Å": {"La": 0.096, "Sb": 0.103, "N": 0.097}, "rms_displacement_along_one_axis_at_0_K_Å": {"La": 0.037, "Sb": 0.041, "N": 0.062}, "rms_displacement_by_axis_at_298_K_Å": {"La": {"a": 0.094, "b": 0.097, "c": 0.097}, "Sb": {"a": 0.092, "b": 0.108, "c": 0.107}, "N": {"a": 0.096, "b": 0.089, "c": 0.105}}}, "structure": {"origin_choice": 2, "cell": {"a": 4.385, "b": 12.608, "c": 5.341}, "sites": [["La", "2a", 0.25, 0.25, 0.2226], ["La", "4e", 0.25, 0.0258, 0.7498], ["Sb", "2b", 0.25, 0.75, 0.3077], ["N", "4e", 0.25, 0.0588, 0.1826]], "relaxed_in": "r²SCAN", "starting_structure": "a calculated one from the Alexandria database"}, "ground_state": {"method": "r²SCAN", "program": "dft", "energy_above_hull_meV_per_atom": 13, "magnetic_order": "none"}, "notes_on_the_results": {"notes": ["With so small a gap the electrons are smeared by 0.15 eV, as a metal's are, which can put some of them across it.", "The band gap in r²SCAN is too small for Born charges, so the LO–TO splitting is left out near Γ, and the top of each band of modes may be too low. So may the highest frequency, and any gap between the bands may be too wide or not be real.", "The zone's boundary is listed only where a wave doubles the cell. The softest mode there has 70% of its kinetic energy on La and 26% on Sb, and moves the atoms mostly along c.", "The remaining notes are on the crystal's structure and ground state.", "In r²SCAN, a gap as narrow as this crystal's is often half the real one, or less."]}, "run_times": {"this_property": ["r²SCAN single point (12 atoms, 192 k-points): 39 s on 4 vCPUs (AMD EPYC).", "r²SCAN single point, 53 runs: from 18 s (12 atoms, 192 k-points) to 84 s (24 atoms, 96 k-points) on 16 vCPUs (AMD EPYC), summing to 43 min.", "phonopy, phonon spectrum and thermal properties from given force constants (12 atoms): 2 s on 4 vCPUs (AMD EPYC).", "phonopy, phonon density of states from given force constants (12 atoms): 2 s on 4 vCPUs (AMD EPYC).", "phonopy, phonon dispersion from given force constants (12 atoms): 2 s on 4 vCPUs (AMD EPYC).", "Together these used 12 vCPU-hours."]}}